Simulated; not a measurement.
{"formula": "AuBr", "space_group": "P4_2/ncm", "property": "orbital make-up of the electronic states", "method": {"name": "r²SCAN+rVV10, with Löwdin's projections of the states", "program": "our DFT code", "known_error": "In our tests on 61 crystals, our DFT code and VASP agreed within 0.05 eV on a centre and 1 point on a share nine times in ten, but another choice of orbitals often changes a share by 10 to 60% of itself, and typically moves a centre by 0.1 eV, or by 0.3 for an early metal's d and 0.7 for a metal's p."}, "notes": ["Our DFT code projects the states on free atoms' orbitals, made orthogonal by Löwdin's method, and our own script averages over energy, so counts and shares are approximate.", "A shell's centre is the mean energy of the middle 80% of its filled states, over all its element's atoms, and its marks are the means around their 10% and 90% points. Its count includes its share of the bonds, so a formally empty shell has one too.", "Energies are from the valence-band top, and states are counted down to −12 eV, or −17 for Br 4p. A shell may have gaps between its marks, so its centre is a mean and needn't be a level. Weight in a distant band can pull a mark far out, and the centre too.", "The shares of the highest filled and the lowest empty state are means over any states that are degenerate with them. Those within 0.3 eV can differ, since a flatter band nearby can outweigh that state.", "These states are calculated without spin–orbit coupling, which would split Au 5d and Br 4p.", "The remaining notes are on the crystal's structure and ground state.", "In our tests on compounds of Rh, Ir, Pd, Pt or Au with oxygen or a halogen, the gap in r²SCAN+rVV10 was typically 30 to 50% narrower than HSE06's, which may itself be too wide."], "caution": "Some of these results are doubtful; see the notes after them.", "values": {"filled_shells": {"Au 5d": {"electrons_per_atom": 9.7, "centre_eV": -3.35, "lower_mark_eV": -5.2, "upper_mark_eV": -1.6}, "Br 4p": {"electrons_per_atom": 5.3, "centre_eV": -3.51, "lower_mark_eV": -6.1, "upper_mark_eV": -1.3}}, "shares_within_0.3_eV_of_the_valence_band_top_percent": {"Au 5d": 56, "Br 4p": 35, "the rest": 9}, "shares_within_0.3_eV_of_the_conduction_band_bottom_percent": {"Br 4p": 37, "Au 5d": 18, "the rest": 45}, "shares_of_the_highest_filled_state_percent": {"Br 4p": 50, "Au 5d": 48, "the rest": 3}, "shares_of_the_lowest_empty_state_percent": {"Br 4p": 36, "Au 5d": 24, "the rest": 40}}, "structure": {"origin_choice": 2, "cell": {"a": 4.156, "c": 12.6}, "sites": [["Au", "4c", 0, 0, 0.5], ["Br", "4e", 0.25, 0.25, 0.1584]], "relaxed_in": "r²SCAN+rVV10", "starting_structure": "a measured one from the Crystallography Open Database"}, "ground_state": {"method": "r²SCAN+rVV10", "program": "our DFT code", "energy_above_hull_meV_per_atom": 8, "magnetic_order": "none"}, "notes_on_the_results": {"notes": ["The rest of the states lies in shells that aren't named, such as most elements' outer s, or in no orbital, as between the atoms. At the conduction-band bottom it is so large that the named shells are a poor description. Most metals' empty p shells aren't projected on, so their neighbours' counts and shares take in part of that weight.", "The remaining notes are on the crystal's structure and ground state.", "An estimate puts this formula's other structure higher. It rests on a stored DFT result in our DFT code's r²SCAN+D4, shifted by a fit to the scale of our DFT code's r²SCAN+rVV10. Only the shift depends on a structure that a learned potential relaxed."]}, "run_times": {"this_property": ["Our DFT code, r²SCAN+rVV10 single point with density of states (8 atoms, 108 k-points, 845-point k-mesh for the density of states): 12 s on 16 vCPUs (AMD EPYC)."]}}